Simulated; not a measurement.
{"material": "amorphous In₈₈Al₆Si₆ oxide", "nominal_atomic_percent": {"Al": 2.37, "In": 34.78, "O": 60.47, "Si": 2.37}, "how_its_cells_were_made": "The learned potential PET-MAD-S 1.6 cooled 6 melts of about 100 atoms (starting temperature 3100 to 3600 K) at 75 to 220 K/ps, with its pressure corrected to DFT's, to 45% of their starting temperature, and then to 300 K in a few ps. VASP, in r²SCAN+rVV10 without spin, then relaxed each glass's atoms and volume at 0 K. Springs kept the hot anions from pairing. So fast a quench leaves more disorder than a real glass has, and the composition may really crystallise or unmix.", "cell": "Number 4 of 6. One cell's values scatter about the glass's.", "atoms_in_the_cell": {"Al": 3, "In": 35, "O": 61, "Si": 2}, "structure": {"method": "A learned potential's quench, last relaxed in r²SCAN+rVV10 by our DFT code.", "cubic_cell_side_angstrom": 10.942, "positions_angstrom": {"Al": [[1.79, 5.46, 7.8], [4.09, 1.64, 0.3], [5.97, 1.23, 8.69]], "In": [[3.13, 4.25, 3.31], [0.8, 6.99, 10.82], [2.62, 10.7, 2.94], [9.9, 9.56, 4.82], [2.92, 1.84, 5.86], [8.66, 3.92, 3.16], [3.7, 7.74, 1.92], [5.47, 1.08, 3.2], [4.42, 4.24, 8.1], [0.32, 10.56, 7.5], [1.85, 10.51, 10.56], [7.72, 9.97, 7.83], [0.86, 2.54, 1.03], [9.34, 4.97, 10.85], [1.63, 2.55, 8.78], [10.61, 10.02, 1.97], [7.94, 1.28, 5.18], [5.49, 9.65, 0.01], [9.36, 1.87, 9.51], [10.37, 7.33, 7.7], [9.2, 8.85, 10.51], [6.49, 3.98, 10.74], [6.28, 7.04, 8.96], [0.18, 1.74, 4.28], [1.55, 7.64, 4.85], [3.47, 4.93, 0.19], [7.45, 6.87, 5.68], [5.08, 9.81, 5.87], [10.37, 4.33, 6.35], [4.33, 6.46, 5.65], [6.33, 6.16, 2.63], [3.08, 8.14, 8.29], [7.57, 4.23, 7.69], [7.26, 9.25, 2.95], [8.29, 1.15, 1.56]], "O": [[4.75, 3.22, 0.51], [6.08, 3.01, 8.72], [2.09, 4.08, 1.54], [6.84, 4.82, 4.35], [8.87, 8.06, 1.74], [6.7, 2.78, 5.96], [0.32, 8.79, 6.2], [3.55, 8.43, 6.22], [0.38, 8.99, 0.26], [7.73, 5.27, 9.56], [4.54, 4.28, 5.84], [8.97, 10.67, 3.18], [6.66, 8.4, 7.0], [5.78, 7.3, 4.4], [3.85, 1.15, 1.97], [10.15, 2.46, 2.39], [6.19, 5.76, 7.19], [6.48, 10.65, 4.5], [5.09, 0.68, 10.14], [2.77, 8.7, 3.46], [3.46, 9.66, 0.84], [0.61, 10.66, 3.88], [7.43, 2.12, 3.25], [2.72, 6.86, 0.35], [5.11, 5.42, 9.84], [7.62, 4.94, 1.49], [0.25, 0.96, 9.13], [4.93, 3.04, 3.77], [2.5, 4.46, 9.28], [3.54, 2.27, 7.75], [9.28, 3.17, 7.81], [10.55, 6.02, 1.4], [2.47, 1.7, 10.54], [4.72, 8.35, 9.44], [2.02, 9.89, 8.61], [5.82, 0.14, 7.32], [3.42, 6.08, 7.48], [3.85, 0.33, 4.7], [9.69, 9.24, 8.39], [9.07, 10.91, 6.28], [1.31, 6.96, 8.74], [8.95, 5.9, 6.82], [10.76, 3.45, 10.37], [10.92, 7.97, 3.31], [8.17, 2.72, 0.13], [5.86, 8.09, 1.73], [8.32, 8.31, 4.51], [1.16, 0.47, 1.45], [0.96, 1.15, 6.24], [9.19, 5.9, 3.6], [0.69, 6.14, 6.38], [9.39, 10.85, 0.34], [1.21, 3.86, 7.22], [4.4, 5.64, 2.14], [6.52, 10.81, 1.62], [7.69, 0.77, 8.96], [2.01, 2.73, 4.2], [9.54, 3.01, 4.95], [2.74, 6.02, 4.36], [9.86, 6.85, 9.84], [7.24, 8.8, 9.85]], "Si": [[9.83, 6.97, 2.57], [5.8, 3.71, 4.97]]}}, "density": {"method": "The volume that VASP's r²SCAN+rVV10 gave after the learned potential's quench.", "known_error": "It was 4% from the measured density (root mean square) in 45 oxide glasses and dense films.", "g_per_cm3": 6.5}, "thermal_conductivity": {"method": "Calculated by the harmonic theory of Allen and Feldman, in r²SCAN+rVV10 without spin, by our plane-wave PAW DFT code. That relaxed the cell's atoms again at its volume, to 0.003 eV/Å, and found its force constants by perturbation theory, at 500 eV and Γ. They were interpolated to 4×4×4 wavevectors, with the long-ranged forces of the Born charges. A mode's diffusivity sums its couplings to the others by the heat flux, and we gave that sum's delta function a Gaussian's standard deviation of 1.1 meV, which is four spacings of the lower half of the modes. The modes have Bose–Einstein statistics, and the structure is frozen at every temperature. Anharmonicity, the long free paths of sound waves, any electrons' heat and a film's interfaces are left out.", "known_error": "It usually reads low, and it failed its check on films. For about 55 bulk oxide glasses at room temperature, it gave a median 0.8 of the measured value, and 0.65 to 1.1 for eight in ten. About a quarter of those were measured as diffusivities, which we multiplied by our own heat capacities. For 19 oxide and nitride films the median was 0.8 too, but that range was 0.5 to 1.6, and it predicted the changes between one laboratory's films no better than assuming none. In–Zn and In–Ga–Zn oxides read 0.45 to 0.75, and no oxide of Hf or Zr could be checked. Other temperatures are nearly unchecked, and the cold values can be much lower still, as Si₃N₄'s was at 100 K.", "at_300_k_w_per_m_k": 0.779, "along_x_y_and_z_at_300_k_w_per_m_k": [0.802, 0.779, 0.756], "by_temperature_w_per_m_k": {"100 K": 0.435, "150 K": 0.575, "200 K": 0.67, "250 K": 0.735, "300 K": 0.779, "400 K": 0.831, "500 K": 0.859, "600 K": 0.876}}, "dielectric_response": {"method": "Perturbation theory in r²SCAN+rVV10 by our DFT code, on a shifted 2×2×2 mesh, with the ions' part from the harmonic modes at Γ. One soft mode can dominate that part in a cell.", "known_error": "These weren't themselves checked against measurements. In 356 oxide cells both constants were a median 2% above those of a method in VASP, whose static constant erred by about 25% against measured oxides. That one was 1.6 to 1.8 times too high for five of nine films with much La or Zr, and only 0.4 to 0.6 of the four highest measured constants, those of Nb₂O₅, SrTa₂O₆, LaLuO₃ and a bismuth borate.", "electronic_dielectric_constant": 4.29, "static_dielectric_constant": 14.3, "mean_born_charges_e": {"Al": 2.84, "In": 3.26, "O": -2.12, "Si": 3.2}}, "notes_on_the_results": {"remarks": ["3 of the 6 melts showed Bragg peaks at first, and ended amorphous only when cooled again, faster."]}, "run_times": ["r²SCAN+rVV10 relaxation, perturbation theory with a field and Allen–Feldman sums in our DFT code (101 atoms): 601 s on 16 vCPUs (AMD EPYC)."]}